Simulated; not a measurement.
{"formula": "FeRuRh2", "space_group": "P4/mmm", "property": "magnetic moments under pressure", "method": {"name": "r²SCAN, from cells of slightly less and more volume with the shape and atoms relaxed, at 0 K", "program": "dft", "known_error": "In our tests of r²SCAN on three strongly magnetic metals, the net moment's fall with pressure was within 12% of the measured one in two of them, but three times too small in YFe₂, and in 29 crystals whose d ln m/d ln V was 1 or more, another meta-GGA found no magnetic order in half, and typically differed by a factor of two in the rest."}, "notes": ["The remaining notes are on the crystal's structure and ground state.", "r²SCAN puts the magnetic metals Cr, Fe and Co too low in energy beside many of their compounds, so one that has been made can seem unstable, most of all where that element is among its competing phases.", "r²SCAN can give a metal moments that are too large, or that the real one lacks, and can choose the wrong order."], "caution": "The crystal's structure or ground state is in some doubt; see the notes after the results.", "structure": {"cell": {"a": 2.697, "c": 7.34}, "sites": [["Fe", "1a", 0, 0, 0], ["Ru", "1b", 0, 0, 0.5], ["Rh", "2h", 0.5, 0.5, 0.2439]], "relaxed_in": "r²SCAN", "starting_structure": "a calculated one from the Alexandria database"}, "values": {"log_moment_slope_with_log_volume": 0.59, "hydrostatic_bulk_modulus_GPa": 255}, "ground_state": {"method": "r²SCAN", "program": "dft", "energy_above_hull_meV_per_atom": 96, "magnetic_order": "antiferromagnetic"}, "notes_on_the_results": {"notes": ["With 2% less and more volume (steps of 0.02 in ln V), and the shape and atoms relaxed, in the same magnetic order, the pressure changes by +5.34 and −4.86 GPa, which is a bulk modulus of 255 GPa. Each 1% of volume changes a by 0.34% and c by 0.33%.", "The integral of the spin density's size, which is 0.89 μB per atom, changes by −1.23% when squeezed and by +1.14% when stretched, so d ln m/d ln V is 0.59.", "The remaining notes are on the crystal's structure and ground state.", "Against the structure on which the magnetic orders were first compared, the lowest one's relaxation strains the crystal by up to 1.6% and shifts atoms by up to 0.04 Å."]}, "run_times": {"this_property": ["r²SCAN relaxation in a fixed cell, 5 runs (8 atoms, 800 k-points, spin-polarised): from 14 s (2 steps) to 37 s (3 steps) on 16 vCPUs (Intel Xeon), summing to 1.9 min."]}}